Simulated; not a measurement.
{"film": "amorphous In–Ga–Zn oxide (In:Ga:Zn = 1:1:4)", "defect": "an added water molecule", "series": "Water molecules in amorphous In–Ga–Zn oxide (In:Ga:Zn = 1:1:4), from site to site", "method": "Plane-wave PAW DFT in our DFT code, at the one k-point (¼, ¼, ¼) and at the film's own fixed lattice. r²SCAN found the structures, with the middle of a smooth cutoff at 330 eV in the searches and then at 540 eV. HSE06, DD-PBE0 and HISS are single points at those structures, at 510 eV. DD-PBE0 has 1/ε∞ = 0.272 of exact exchange, by the film's calculated ε∞, and HISS is a double range-separated hybrid. An even number of electrons was relaxed without spin, and then tested for a lower magnetic state in r²SCAN, but not in the hybrids. \"HSE06, relaxed\" is no single point, but has each structure converged again in HSE06. At each charge DFT relaxed starting structures about the site. Where a first round of those gave a form of the wanted sort, with an even number of electrons, a learned potential proposed more. The lowest form of that sort was taken, which needn't be the lowest in the cell. Where hops were searched, it then settled, step by step, into any lower minimum that it reaches with its charge kept, either over less than 0.2 eV or, if that minimum is no hop away, by a way no higher than its lowest hop. The film wasn't annealed about it. Only the neutral molecule was searched, whole or split into two hydroxyls. For those, each H in turn was also tried on every O within 6 Å of the chosen one, so they needn't be neighbours. The first starts lay within about 3.5 Å of the chosen O, and were followed wherever they relaxed to. No dispersion correction was added, which would lower a molecule's energy in the film. Its turning and rattling are treated as harmonic vibrations, which is crude in a wide void. A formation energy counts from the free molecule at rest. The edges are from a 2×2×2 mesh through Γ. Electrons that spread over more than a quarter of the atoms are the band's, and give no value. Atoms' charges and spins, lengths and harmonic wavenumbers are r²SCAN's, the last with all but the defect's own atoms held. A free energy adds the ideal gases, those atoms' modes and an O₂'s spin states, less the chosen O's three modes for each O of the film that those atoms include or replace, and no other change in the film's vibrations or edges. To see whether the glass itself had relaxed, each of r²SCAN's forms was undone and relaxed, which can miss a gain. A form one hop away wasn't, and may include one. It's the end of a hop that was recorded, and others may end lower. In, Ga and Zn count as bonded to O, F or N within 2.65, 2.35 and 2.5 Å, and to Cl within 0.35 more. Two anions are bonded within 2.1 Å, or 2.3 with Cl. A metal's count of O leaves out an added O₂. Its bond to O is broken or made if it passes that length by 0.15 Å on both sides. Coordinates are in Å from the middle of the defect's anions, or from the O that has most of a lone hole, as are a form's distances to the chosen site and to other forms. The film's change leaves out any atom that is added or taken out, with its bonds.", "film's_making": "The film is modelled by 6 cubic, periodic and stoichiometric cells of 156 atoms, with no surface and no hydrogen of their own. A learned potential cooled each from a melt, at 10 K/ps from 1,900 to 700 K, at no pressure. 2 more of this film's cells were dropped for beginning to crystallise. r²SCAN relaxed the cells to zero pressure, though a cube keeps a shear stress of about 1 GPa, and aged them: it put a vacancy (neutral, and +2) or a proton at each O, or a hydride beside each metal atom, relaxed, undid that and relaxed again, and kept any form that was over 0.04 eV lower with no O–O or metal–metal bond. A wider search can still find lower ones. A sputtered or ALD film isn't made so, and its structure may differ.", "known_errors": "At 30 sites of ten such defects in three compositions, r²SCAN's search was repeated with up to twice the starts and other random shakes. Of their 55 forms, 51 kept their energy within 0.05 eV. The other four differed by 0.3 to 0.5 eV (20 to 35% of r²SCAN's mean gap), two each way, so a search can miss a lower form. In cells four times as large, relaxed again in r²SCAN at the lower cutoff and with no new search, 55 formation energies moved by 0.13 eV, and 39 levels by 0.12 (root mean squares; both about 9% of that gap). Those of charged added O, of two holes and of two trapped electrons moved by up to 0.5. At the same structures, 16 r²SCAN levels differed in VASP by 0.04 eV, and 47 formation energies by 0.08 (root mean squares; 3 and 6% of that gap).", "lab_check": "No energy or level of this defect in an amorphous film was compared with a measurement, so those and their trends with composition are unchecked. In crystals, the enthalpies of making Zn(OH)₂, GaOOH and In(OH)₃ from their metals' oxides and water vapour were compared with measured ones, at 298 K and with r²SCAN's harmonic modes. HSE06's were 20% off (0.14 eV for each H₂O; a root mean square), within our bar of 0.2 eV, DD-PBE0's 19%, HISS's 18% and r²SCAN's 6%. HSE06's changes between metals were off by 97% of the measured changes (0.2 eV), which misses our bar of 50%, mostly as it binds GaOOH's water too weakly. The other hybrids' were about as far off, and r²SCAN's by 25%.", "cell": {"atoms": "In12 Ga12 Zn48 O84", "side_Å": 12.51, "film's_density_g/cm³": 5.7}, "site": "cell 6, site 115, an O that was chosen beside its cell's widest void", "cell's_gap_eV": {"r²SCAN": 1.17, "HSE06": 2.35, "DD-PBE0": 3.26, "HISS": 3.24, "HSE06, relaxed": 2.42}, "charges": [{"charge": "0", "starting_structures": "173", "it_is": "two hydroxyls", "its_anions": [{"atom": "O", "its_metals_(and_how_many_O_each_has)": "Zn at 2.11 Å (5 O), In at 2.26 Å (6 O)", "Bader_charge_e": -1.29}, {"atom": "O", "its_metals_(and_how_many_O_each_has)": "Zn at 1.97 Å (4 O), Zn at 2.08 Å (4 O), Zn at 2.18 Å (5 O)", "Bader_charge_e": -1.29}], "hydrogen": [{"nearest_O_Å": 0.99, "next_O_Å": 1.75, "between_those_O_Å": 2.73, "nearest_O's_metals": "Zn at 1.97 Å (4 O), Zn at 2.08 Å (4 O), Zn at 2.18 Å (5 O)", "other_H_Å": 3.693, "Bader_charge_e": 0.61}, {"nearest_O_Å": 0.973, "next_O_Å": 2.06, "between_those_O_Å": 3.03, "nearest_O's_metals": "Zn at 2.11 Å (5 O), In at 2.26 Å (6 O)", "other_H_Å": 3.693, "Bader_charge_e": 0.57}], "from_the_chosen_site_Å": 2.0, "film's_change": {"furthest_move": "Zn by 0.90 Å", "move_over_0.5_Å": "1 Zn, 2 O and 1 In", "bonds_broken": "1 Zn–O", "bonds_made": "1 Zn–O"}, "atoms_within_3.5_Å_xyz": "Zn -0.74 -1.13 -0.19; O -1.31 0.66 0.76; O 1.31 -0.66 -0.76; H 1.12 0.00 -1.47; Zn 1.78 0.58 0.84; H -2.07 0.87 0.18; O -1.26 -0.51 -1.91; O 0.14 -1.90 1.47; O 0.59 0.66 2.56; O 1.40 2.37 0.34; Ga -0.57 -0.81 2.80; In -0.38 2.53 1.62; O 1.07 1.35 -2.58; Zn 0.47 2.83 -1.36; Zn 2.08 -2.20 1.59; O -1.81 -2.97 -0.13; Zn 2.26 -2.27 -1.39", "its_own_atoms'_wavenumbers_cm⁻¹": [3577, 3216, 1112, 1001, 912, 643, 426, 371, 362, 304, 283, 219], "formation_energy_eV": {"r²SCAN": -1.14, "HSE06": -0.87, "DD-PBE0": -0.93, "HISS": -1.19, "HSE06, relaxed": -0.87}, "to_add_for_a_free_energy_eV": {"against": "0.01 bar of H₂O", "100 °C": 0.84}, "lowest_form_of_the_other_sort": {"it_is": "a whole molecule", "its_anions": [{"atom": "O", "its_metals_(and_how_many_O_each_has)": "Zn at 2.05 Å (4 O), Zn at 2.14 Å (5 O)", "Bader_charge_e": -1.29}], "hydrogen": [{"nearest_O_Å": 1.054, "next_O_Å": 1.46, "between_those_O_Å": 2.49, "nearest_O's_metals": "Zn at 2.05 Å (4 O), Zn at 2.14 Å (5 O)", "other_H_Å": 1.715, "Bader_charge_e": 0.64}, {"nearest_O_Å": 0.995, "next_O_Å": 1.68, "between_those_O_Å": 2.67, "nearest_O's_metals": "Zn at 2.05 Å (4 O), Zn at 2.14 Å (5 O)", "other_H_Å": 1.715, "Bader_charge_e": 0.63}], "from_the_chosen_site_Å": 2.71, "film's_change": {"furthest_move": "O by 0.85 Å", "move_over_0.5_Å": "1 O and 2 Zn", "bonds_broken": "3 Zn–O", "bonds_made": "1 Zn–O"}, "its_own_atoms'_wavenumbers_cm⁻¹": [3088, 2121, 1539, 1186, 1045, 946, 372, 330, 276], "formation_energy_eV": {"r²SCAN": -0.65, "HSE06": -0.35, "DD-PBE0": -0.37, "HISS": -0.47, "HSE06, relaxed": -0.35}, "to_add_for_a_free_energy_eV": {"against": "0.01 bar of H₂O", "100 °C": 0.84}}}], "two_hydroxyls_over_the_whole_molecule_eV": {"r²SCAN": -0.49, "HSE06": -0.52, "DD-PBE0": -0.56, "HISS": -0.72, "HSE06, relaxed": -0.52}, "notes": ["At charge 0, the film doesn't go back once the defect is undone, but in r²SCAN stays 0.07 eV over where it began."], "note_on_the_runs": "A run of rough relaxations has up to four, with the time of all and the steps of the longest.", "run_times": ["rough r²SCAN relaxations of a search, in our DFT code, 47 runs (156 to 159 atoms): 109 to 1,856 s each on 4 vCPUs (AMD EPYC, Intel Xeon).", "relaxations with a learned potential, and not DFT (159 atoms): 6 s on one shared H100.", "r²SCAN relaxation and single point, in our DFT code, 3 runs (156 to 159 atoms): 224 to 404 s each on 8 vCPUs (Intel Xeon).", "single points in HSE06, DD-PBE0, HISS, with the search for lower states, in our DFT code, 2 runs (159 atoms): 41 to 47 s each on one H100.", "HSE06 relaxation and single point, in our DFT code, 2 runs (159 atoms): 24 to 25 s each on one H100.", "r²SCAN force constants by finite differences, in our DFT code, 3 runs (156 to 159 atoms): 522 to 1,342 s each on 8 vCPUs (Intel Xeon).", "the molecule H₂O in each method, with its modes, in our DFT code (3 atoms): 414 s on 8 vCPUs (Intel Xeon).", "r²SCAN relaxation and single point, in our DFT code (156 atoms): 14 s on one H200.", "single points in HSE06, DD-PBE0, HISS, with the search for lower states, in our DFT code (156 atoms): 43 s on one H200.", "HSE06 relaxation and single point, in our DFT code (156 atoms): 23 s on one H200.", "single points in r²SCAN, HSE06, DD-PBE0, HISS, with the search for lower states, in our DFT code (156 atoms): 92 s on one H200.", "single points in HSE06, with the search for lower states, in our DFT code (156 atoms): 33 s on one H200."]}